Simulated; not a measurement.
{"formula": "C10H12I8N2Te", "space_group": "C2/c", "property": "spin–orbit splittings at the band edges", "method": {"name": "r²SCAN with spin–orbit coupling", "program": "dft", "known_error": "In our tests on 11 semiconductors with no atom heavier than tellurium, r²SCAN's split-off energies were typically 5% under the measured ones (in Carrier and Wei, arXiv:cond-mat/0403409), while its gaps are usually too narrow, and its spin splittings have had only one test against measurement (Sakano et al., arXiv:1205.3005)."}, "notes": ["The bands, and so the gap, were made self-consistent with spin–orbit coupling, with no atom moved.", "The crystal has an inversion, which with time reversal keeps every level twofold, so no band's spins are split.", "Coordinates of k are in the reciprocal axes of the conventional cell.", "The remaining notes are on the crystal's structure and ground state.", "The gap in r²SCAN+rVV10 is typically 20 to 30% too narrow, by our tests.", "With spin–orbit coupling a gap in r²SCAN+rVV10 is usually too narrow, so it needn't be nearer the real one than the gap without."], "caution": "The crystal's structure or ground state is in some doubt; see the notes after the results.", "structure": {"cell": {"a": 18.178, "b": 10.012, "c": 14.674, "beta": 107.21}, "sites": [["C", "8f", 0.0534, 0.1934, 0.1163], ["C", "8f", 0.0929, 0.0751, 0.1422], ["C", "8f", 0.1691, 0.3065, 0.124], ["C", "8f", 0.1724, 0.0738, 0.1601], ["C", "8f", 0.2109, 0.1905, 0.1505], ["H", "8f", -0.0083, 0.2037, 0.1014], ["H", "8f", 0.0632, 0.3924, 0.0905], ["H", "8f", 0.0613, -0.0143, 0.1483], ["H", "8f", 0.1939, 0.4019, 0.1144], ["H", "8f", 0.2041, -0.0186, 0.1806], ["H", "8f", 0.2274, 0.3077, 0.8372], ["N", "8f", 0.0925, 0.3044, 0.1085], ["Te", "4e", 0, 0.6688, 0.25], ["I", "8f", 0.0917, 0.3288, 0.615], ["I", "8f", 0.1, 0.4664, 0.3583], ["I", "8f", 0.1037, 0.1193, 0.8735], ["I", "8f", 0.2041, 0.1416, 0.4522]], "relaxed_in": "r²SCAN+rVV10", "starting_structure": "a measured one from the Crystallography Open Database"}, "values": {"r²SCAN_gap_without_the_coupling_eV": 1.24, "r²SCAN_gap_with_the_coupling_eV": 1.05, "valence_top_at": "near k = (0, 0.42, 0)", "conduction_bottom_at": "near k = (1, 0.33, 0)", "valence_spin_splitting_meV": 0, "valence_spin_splitting_coefficient_α_eV_Å": 0, "conduction_spin_splitting_meV": 0, "conduction_spin_splitting_coefficient_α_eV_Å": 0}, "ground_state": {"method": "r²SCAN+rVV10", "program": "dft", "energy_above_hull_meV_per_atom": 137, "magnetic_order": "none"}, "notes_on_the_results": {"notes": ["Without the coupling, neither edge is a threefold level that lies clear of the other bands, so no split-off energy is given.", "The remaining notes are on the crystal's structure and ground state.", "The ground state's band edges weren't searched for again with spin–orbit coupling, so its gap with that may be too wide."]}, "run_times": {"this_property": ["r²SCAN single point, 2 runs (66 atoms): 12 s (15 k-points) and 19 s (30 k-points) on 16 vCPUs.", "r²SCAN single point with band energies, 2 runs (66 atoms, 15 k-points): 21 s (bands at 19 k-points) and 31 s (bands at 45 k-points) on 16 vCPUs (AMD EPYC).", "r²SCAN+SOC single point with band energies (66 atoms, 15 k-points, with a search for the band edges over many further k-points): 57 s on 16 vCPUs (AMD EPYC).", "Together these used 37 vCPU-minutes."]}}